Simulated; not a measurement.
{"series": "Hyperfine couplings: added H atoms in amorphous In–Ga oxide (In:Ga = 1:5)", "what_changes": "the site", "about": "These values are gathered from the members' own records, and the series may have further members that aren't given here. A pair of members is compared in the methods that have both. The methods disagree on it if two put it in opposite orders, each by more than any stated margin, and it's otherwise too close to tell if one is within that margin. Signs are counted likewise. A percentage is null where the mean size is within the margin. Agreement between methods doesn't show that they're right.", "quantities": [{"quantity": "the standard deviation of the whole ESR pattern at charge 0 (with a neutral H atom or a hole on O), in mT", "methods_and_checks": ["Plane-wave PAW DFT in VASP 6.6.1, with the potentials In_d, Ga_d_GW, Zn, O and H, at 450 eV, in a periodic amorphous cell of about 72 metal atoms, made self-consistent at the one k-point (¼, ¼, ¼). Each run begins with a rough one in PBEsol, which in a charged cell gives a BRMIX warning, as it starts from neutral atoms. Every run is a single point at a structure that r²SCAN relaxed in our DFT code, in a cell that a learned potential had quenched. A defect's structure is a minimum from a search about one site. It needn't be the lowest there, nor its charge the stable one. The cell has one defect for about 100 O, and a uniform background cancels any charge. Its O are matched to the perfect film's by the least movement, which also names any vacant site, and a distance from the defect is from the nearest of that site and its H. r²SCAN and LAK are meta-GGAs, and HSE06 is a screened hybrid. A hyperfine coupling, as ESR or ENDOR sees it, is between the cell's one unpaired electron and a nucleus, with the atoms at rest, scalar relativity and no spin–orbit coupling. It has an isotropic (Fermi contact) part and a dipolar one, and its principal values include both. The core's polarisation is included for O, and left out for the metals. The nuclear g-factors are 5.586 for ¹H, −0.758 for ¹⁷O, 1.231 for ¹¹⁵In, 1.344 for ⁶⁹Ga and 0.350 for ⁶⁷Zn, from PySCF's table. An atom's spin is that within its own sphere, so the atoms' spins add up to less than one, and H's small sphere holds only about 37% of a neutral H atom's. The spread is the share of the atoms over which the spin lies, by the participation ratio of their spins' sizes. The pattern's standard deviation is that in field of all the ESR lines together, resolved splittings included, from the couplings of all the cell's In, Ga and H, taken as those isotopes, over all directions, at a g of 2 and in a much greater field. It isn't one line's width, and where one nucleus gives most of it, ESR may see separate lines. In, Ga and Zn count as bonded to O within 2.65, 2.35 and 2.5 Å, and to H within 2.45, 2.2 and 2.25, and H to O within 1.3. Such a form is almost never the stable one, and many sites have none. Of about 2,100, 99% lay over the mean of the two neighbouring charges in HSE06, and a neutral H atom by 1.7 to 3.2 eV. In eight small radicals in r²SCAN, each element's largest principal values were on average within 3% of those of PySCF with all electrons. In another, whose spin lies in a p orbital of O, r²SCAN's isotropic part there was 50% too large, and HSE06's 4%. At a Zn with spin in its d shell, the core's term that is left out can exceed the isotropic coupling. In six defects' cells in r²SCAN, four k-points moved the largest isotropic coupling by at most 3%, though in three the gap closed, so a larger cell, which wasn't tried, might not hold the electron so. LAK's and HSE06's values are at r²SCAN's structure, and would differ at their own. No second code has repeated a film. Against the largest principal values at ten nuclei, of interstitial Zn in ZnSe, H in CaF₂, muonium in MgO and the radicals ZnH, GaO and InO, HSE06's median miss was 5%, with eight within 30%, which passes our bars of 15% and three quarters. r²SCAN's was 5%, and LAK's 6%. But the only Ga and In among them, in GaO and InO, were 46 and 68% too small in HSE06, 30 and 44% in r²SCAN, and 10 and 12% in LAK. We found no measured coupling of a vacancy, or in a film."], "members": [{"member": "cell 1, site 114", "note": "Its form relaxes to another structure in HSE06.", "r²SCAN": 24.4, "LAK": 24.5}, {"member": "cell 1, site 151"}, {"member": "cell 2, site 177", "note": "Its form relaxes to another structure in HSE06."}, {"member": "cell 4, site 106", "note": "Its form relaxes to another structure in HSE06."}, {"member": "cell 8, site 111"}]}, {"quantity": "⁶⁹Ga's isotropic coupling at the metal with the most spin at charge 0 (with a neutral H atom or a hole on O), in MHz", "methods_and_checks": ["Plane-wave PAW DFT in VASP 6.6.1, with the potentials In_d, Ga_d_GW, Zn, O and H, at 450 eV, in a periodic amorphous cell of about 72 metal atoms, made self-consistent at the one k-point (¼, ¼, ¼). Each run begins with a rough one in PBEsol, which in a charged cell gives a BRMIX warning, as it starts from neutral atoms. Every run is a single point at a structure that r²SCAN relaxed in our DFT code, in a cell that a learned potential had quenched. A defect's structure is a minimum from a search about one site. It needn't be the lowest there, nor its charge the stable one. The cell has one defect for about 100 O, and a uniform background cancels any charge. Its O are matched to the perfect film's by the least movement, which also names any vacant site, and a distance from the defect is from the nearest of that site and its H. r²SCAN and LAK are meta-GGAs, and HSE06 is a screened hybrid. A hyperfine coupling, as ESR or ENDOR sees it, is between the cell's one unpaired electron and a nucleus, with the atoms at rest, scalar relativity and no spin–orbit coupling. It has an isotropic (Fermi contact) part and a dipolar one, and its principal values include both. The core's polarisation is included for O, and left out for the metals. The nuclear g-factors are 5.586 for ¹H, −0.758 for ¹⁷O, 1.231 for ¹¹⁵In, 1.344 for ⁶⁹Ga and 0.350 for ⁶⁷Zn, from PySCF's table. An atom's spin is that within its own sphere, so the atoms' spins add up to less than one, and H's small sphere holds only about 37% of a neutral H atom's. The spread is the share of the atoms over which the spin lies, by the participation ratio of their spins' sizes. The pattern's standard deviation is that in field of all the ESR lines together, resolved splittings included, from the couplings of all the cell's In, Ga and H, taken as those isotopes, over all directions, at a g of 2 and in a much greater field. It isn't one line's width, and where one nucleus gives most of it, ESR may see separate lines. In, Ga and Zn count as bonded to O within 2.65, 2.35 and 2.5 Å, and to H within 2.45, 2.2 and 2.25, and H to O within 1.3. Such a form is almost never the stable one, and many sites have none. Of about 2,100, 99% lay over the mean of the two neighbouring charges in HSE06, and a neutral H atom by 1.7 to 3.2 eV. In eight small radicals in r²SCAN, each element's largest principal values were on average within 3% of those of PySCF with all electrons. In another, whose spin lies in a p orbital of O, r²SCAN's isotropic part there was 50% too large, and HSE06's 4%. At a Zn with spin in its d shell, the core's term that is left out can exceed the isotropic coupling. In six defects' cells in r²SCAN, four k-points moved the largest isotropic coupling by at most 3%, though in three the gap closed, so a larger cell, which wasn't tried, might not hold the electron so. LAK's and HSE06's values are at r²SCAN's structure, and would differ at their own. No second code has repeated a film. Against the largest principal values at ten nuclei, of interstitial Zn in ZnSe, H in CaF₂, muonium in MgO and the radicals ZnH, GaO and InO, HSE06's median miss was 5%, with eight within 30%, which passes our bars of 15% and three quarters. r²SCAN's was 5%, and LAK's 6%. But the only Ga and In among them, in GaO and InO, were 46 and 68% too small in HSE06, 30 and 44% in r²SCAN, and 10 and 12% in LAK. We found no measured coupling of a vacancy, or in a film."], "members": [{"member": "cell 1, site 114, Ga 36 (4 O and 1 H)", "note": "Its form relaxes to another structure in HSE06.", "r²SCAN": -132.0, "LAK": -138.0, "HSE06": -123.0}, {"note": "Its form relaxes to another structure in HSE06."}, {"note": "Its form relaxes to another structure in HSE06."}]}, {"quantity": "¹H's isotropic coupling at an H that isn't a hydroxyl's at charge 0 (with a neutral H atom or a hole on O), in MHz", "methods_and_checks": ["Plane-wave PAW DFT in VASP 6.6.1, with the potentials In_d, Ga_d_GW, Zn, O and H, at 450 eV, in a periodic amorphous cell of about 72 metal atoms, made self-consistent at the one k-point (¼, ¼, ¼). Each run begins with a rough one in PBEsol, which in a charged cell gives a BRMIX warning, as it starts from neutral atoms. Every run is a single point at a structure that r²SCAN relaxed in our DFT code, in a cell that a learned potential had quenched. A defect's structure is a minimum from a search about one site. It needn't be the lowest there, nor its charge the stable one. The cell has one defect for about 100 O, and a uniform background cancels any charge. Its O are matched to the perfect film's by the least movement, which also names any vacant site, and a distance from the defect is from the nearest of that site and its H. r²SCAN and LAK are meta-GGAs, and HSE06 is a screened hybrid. A hyperfine coupling, as ESR or ENDOR sees it, is between the cell's one unpaired electron and a nucleus, with the atoms at rest, scalar relativity and no spin–orbit coupling. It has an isotropic (Fermi contact) part and a dipolar one, and its principal values include both. The core's polarisation is included for O, and left out for the metals. The nuclear g-factors are 5.586 for ¹H, −0.758 for ¹⁷O, 1.231 for ¹¹⁵In, 1.344 for ⁶⁹Ga and 0.350 for ⁶⁷Zn, from PySCF's table. An atom's spin is that within its own sphere, so the atoms' spins add up to less than one, and H's small sphere holds only about 37% of a neutral H atom's. The spread is the share of the atoms over which the spin lies, by the participation ratio of their spins' sizes. The pattern's standard deviation is that in field of all the ESR lines together, resolved splittings included, from the couplings of all the cell's In, Ga and H, taken as those isotopes, over all directions, at a g of 2 and in a much greater field. It isn't one line's width, and where one nucleus gives most of it, ESR may see separate lines. In, Ga and Zn count as bonded to O within 2.65, 2.35 and 2.5 Å, and to H within 2.45, 2.2 and 2.25, and H to O within 1.3. Such a form is almost never the stable one, and many sites have none. Of about 2,100, 99% lay over the mean of the two neighbouring charges in HSE06, and a neutral H atom by 1.7 to 3.2 eV. In eight small radicals in r²SCAN, each element's largest principal values were on average within 3% of those of PySCF with all electrons. In another, whose spin lies in a p orbital of O, r²SCAN's isotropic part there was 50% too large, and HSE06's 4%. At a Zn with spin in its d shell, the core's term that is left out can exceed the isotropic coupling. In six defects' cells in r²SCAN, four k-points moved the largest isotropic coupling by at most 3%, though in three the gap closed, so a larger cell, which wasn't tried, might not hold the electron so. LAK's and HSE06's values are at r²SCAN's structure, and would differ at their own. No second code has repeated a film. Against the largest principal values at ten nuclei, of interstitial Zn in ZnSe, H in CaF₂, muonium in MgO and the radicals ZnH, GaO and InO, HSE06's median miss was 5%, with eight within 30%, which passes our bars of 15% and three quarters. r²SCAN's was 5%, and LAK's 6%. But the only Ga and In among them, in GaO and InO, were 46 and 68% too small in HSE06, 30 and 44% in r²SCAN, and 10 and 12% in LAK. We found no measured coupling of a vacancy, or in a film."], "members": [{"note": "Its form relaxes to another structure in HSE06.", "r²SCAN": 1324.0, "LAK": 1327.0, "HSE06": 1347.0}, {"note": "Its form relaxes to another structure in HSE06."}, {"note": "Its form relaxes to another structure in HSE06."}]}]}